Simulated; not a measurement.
{"formula": "Pa3B2C4", "space_group": "Immm", "property": "relaxed structure and formation energy", "method": {"name": "r²SCAN", "program": "dft", "known_error": "On compounds of Pa to Cm in our tests, with or without rVV10, it missed over 50 measured formation enthalpies by 0.07 to 0.08 eV per atom and 147 volumes by 2.2% on average. Its competing phases and elements may have used any of our builds. Put on one zero, their energies agreed within 0.13 meV per atom in nine of ten, but about one magnetic run in fifty ended in another state."}, "notes": ["A learned potential took the relaxation's first steps, and DFT finished it. No distortion of lower symmetry was looked for, except any that an order of spins or orbitals brings, so the crystal may be unstable against one.", "The values with spin–orbit coupling rest on a further run, with no atom moved. All the others leave it out. With Pa to Cm we haven't tested the coupling's effect on the formation energy against measurement, and it can differ much between functionals and between programs.", "The hull is built from a list of measured and predicted phases of these elements, in the same method. Most of those were relaxed by a learned potential and then loosely by DFT, which in a few left the potential's cell as it was.", "In our tests the cohesive energies of Th to Cm missed by up to 1 eV per atom.", "The states at the Fermi level are averaged over about 0.1 eV.", "A label such as Pa1 counts that element's sites, in the structure's order.", "Our list of phases has no other structure of this formula, so none was compared.", "Few compounds of Pa have been made, so a missing competing phase is likelier than usual.", "Protactinium has no stable isotope, so this crystal is radioactive.", "DFT can miss strong correlation in the 5f bands of protactinium, so the real states at the Fermi level may be quite different."], "structure": {"cell": {"a": 3.46, "b": 6.232, "c": 10.74}, "sites": [["Pa", "2a", 0, 0, 0], ["Pa", "4j", 0.5, 0, 0.3062], ["B", "4h", 0, 0.144, 0.5], ["C", "8l", 0, 0.2673, 0.3732]], "relaxed_in": "r²SCAN", "before_relaxation": {"source": "a calculated one from the Open Quantum Materials Database", "space_group": "Immm", "cell": {"a": 3.456, "b": 6.222, "c": 10.745}, "sites": [["Pa", "2a", 0, 0, 0], ["Pa", "4j", 0.5, 0, 0.3068], ["B", "4h", 0, 0.1449, 0.5], ["C", "8l", 0, 0.2683, 0.3731]]}}, "values": {"formation_energy_eV_per_atom": -0.638, "energy_above_hull_meV_per_atom": 0, "cohesive_energy_eV_per_atom": 7.52, "band_gap_eV": 0.0, "states_at_fermi_level_per_eV_per_atom": 0.41, "unenhanced_sommerfeld_coefficient_mJ_per_K2_per_mol_of_atoms": 0.97, "density_g_per_cm3": 10.94, "volume_Å3_per_atom": 12.87, "magnetic_order": "none", "formation_energy_with_spin_orbit_eV_per_atom": -0.661, "band_gap_with_spin_orbit_eV": 0.0, "states_at_fermi_level_with_spin_orbit_per_eV_per_atom": 0.42, "dimensions_of_bonding": 3, "is_polar": false, "nearest_neighbours_Å": {"B–C": 1.56, "Pa–C": 2.41}, "neighbours": {"Pa1": "8 C at 2.64 Å, 4 B at 2.81 Å and 10 Pa (2 at 3.46, 4 at 3.72 and 4 at 3.75 Å)", "Pa2": "6 C (2 at 2.41 and 4 at 2.51 Å), 4 B at 2.85 Å and 10 Pa at 3.46 to 3.76 Å", "B": "2 C at 1.56 Å (121° apart), 1 B at 1.80 Å and 6 Pa (2 at 2.81 and 4 at 2.85 Å)", "C": "1 B at 1.56 Å and 5 Pa (1 at 2.41, 2 at 2.51 and 2 at 2.64 Å)"}, "lowest_mixture_of_other_formulas": [{"formula": "PaBC", "space_group": "Cmcm", "share_of_atoms": 0.667, "formation_energy_eV_per_atom": -0.716, "structure_is_by_analogy": true}, {"formula": "PaC2", "space_group": "C2/c", "share_of_atoms": 0.333, "formation_energy_eV_per_atom": -0.394, "structure_is_by_analogy": true}], "energy_above_that_mixture_meV_per_atom": -30}, "notes_on_the_results": {"notes": ["Through its 8 C, Pa1 shares faces with 2 Pa, edges with 8 Pa, and corners with 8 Pa. Through its 6 C, Pa2 shares edges with 10 Pa, and corners with 4 Pa (Pa–C–Pa 165°). That count leaves out B.", "The formation energy is relative to tetragonal Pa, α-rhombohedral B and graphite.", "The relaxed crystal is itself among the listed phases, one from OQMD.", "No lower state came from starting with parallel or opposed spins."]}, "run_times": {"relaxation_and_ground_state": ["The learned potential PET-MAD, first guess at the structure, which DFT may not use (9 atoms): 8 s on 4 vCPUs (AMD EPYC).", "r²SCAN single point, 8 runs (9 atoms): from 5 s (360 k-points, light settings) to 11 s (300 k-points, light settings) on 4 vCPUs, summing to 65 s.", "r²SCAN single point, 4 runs (18 atoms, spin-polarised, light settings): from 5 s (144 k-points) to 11 s (180 k-points) on 16 vCPUs, summing to 30 s.", "r²SCAN relaxation (9 atoms, 432 k-points, 7 steps): 6 s on 16 vCPUs (AMD EPYC).", "r²SCAN single point with band energies (9 atoms, 432 k-points, bands at 307 k-points): 8 s on 16 vCPUs (AMD EPYC).", "r²SCAN single point with density of states (9 atoms, 225 k-points, 1,800-point k-mesh for the density of states): 5 s on 16 vCPUs (AMD EPYC).", "r²SCAN+SOC single point with density of states (9 atoms, 225 k-points, 1,800-point k-mesh for the density of states): 11 s on 16 vCPUs (AMD EPYC).", "Together these used 21 vCPU-minutes."]}}